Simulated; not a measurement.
{"material": "amorphous B₃₅Fe₃₅Ni₃₀", "nominal_atomic_percent": {"B": 35.0, "Fe": 35.0, "Ni": 30.0}, "how_its_cells_were_made": "The learned potential PET-OMat-S 1.0 cooled 4 melts of about 100 atoms (starting temperature 2500 to 2700 K) at 70 to 76 K/ps, with its pressure corrected to DFT's, to 45% of their starting temperature, and then to 300 K in a few ps. VASP, in r²SCAN at one k-point, with collinear spin from a ferromagnetic start, then relaxed each glass's atoms and volume at 0 K. So fast a quench leaves more disorder than a real glass has, and the composition may really crystallise or unmix.", "cell": "Number 1 of 4. One cell's values scatter about the glass's.", "atoms_in_the_cell": {"B": 34, "Fe": 34, "Ni": 29}, "structure": {"method": "A learned potential's quench, relaxed in r²SCAN by VASP.", "cubic_cell_side_angstrom": 9.651, "positions_angstrom": {"B": [[4.64, 9.48, 8.19], [8.22, 6.21, 4.78], [4.58, 7.83, 1.69], [2.86, 9.48, 8.0], [6.89, 8.42, 6.1], [8.29, 8.66, 1.94], [6.87, 4.2, 5.23], [7.29, 7.73, 4.41], [6.67, 4.14, 2.76], [4.79, 2.5, 0.43], [2.71, 2.89, 2.57], [4.77, 6.38, 8.65], [7.0, 4.95, 0.18], [1.79, 2.4, 4.02], [9.52, 9.22, 7.91], [1.71, 6.31, 8.95], [7.24, 9.11, 0.55], [9.51, 9.47, 4.77], [8.56, 5.62, 9.22], [3.61, 3.72, 7.32], [2.82, 1.18, 3.05], [8.21, 2.8, 2.43], [0.47, 5.34, 2.86], [6.59, 2.32, 7.85], [3.59, 4.07, 5.59], [4.8, 6.42, 4.78], [5.76, 0.6, 3.46], [5.61, 1.07, 5.13], [2.05, 0.73, 6.74], [9.34, 1.34, 2.05], [2.13, 3.22, 8.17], [6.6, 4.44, 6.93], [1.72, 8.55, 1.37], [1.0, 8.13, 4.57]], "Fe": [[6.5, 6.11, 3.22], [3.12, 7.26, 7.71], [6.0, 0.97, 9.4], [4.57, 5.48, 6.77], [4.48, 3.97, 2.05], [4.04, 2.12, 4.31], [3.25, 4.95, 8.99], [1.72, 7.01, 2.98], [1.85, 5.11, 6.86], [3.08, 7.09, 0.67], [5.39, 5.92, 0.92], [7.88, 2.59, 6.08], [9.55, 6.95, 8.0], [0.39, 6.85, 0.95], [5.38, 3.9, 8.71], [9.29, 2.48, 0.35], [6.54, 6.3, 5.76], [0.65, 6.05, 4.98], [5.53, 8.15, 9.57], [8.79, 7.9, 5.85], [5.27, 2.87, 6.28], [2.17, 5.04, 1.58], [3.9, 1.82, 8.19], [2.99, 7.23, 5.2], [8.68, 5.11, 6.57], [0.69, 4.55, 9.25], [6.32, 8.41, 2.44], [8.53, 4.83, 1.52], [2.75, 2.87, 0.46], [7.63, 7.04, 0.75], [1.64, 1.01, 1.42], [3.91, 0.19, 6.16], [9.24, 9.55, 0.4], [0.66, 3.3, 2.41]], "Ni": [[3.27, 8.91, 2.76], [1.48, 8.45, 9.03], [8.4, 4.39, 3.91], [6.2, 0.55, 6.95], [6.65, 3.14, 1.06], [1.41, 8.51, 6.56], [6.62, 2.48, 3.87], [0.35, 9.16, 2.83], [5.34, 7.87, 7.18], [9.28, 1.67, 3.99], [1.9, 0.43, 4.68], [7.87, 3.76, 8.49], [7.62, 8.54, 8.18], [5.09, 4.5, 4.36], [0.52, 3.57, 5.16], [8.28, 1.28, 8.2], [4.59, 1.34, 2.01], [6.77, 6.1, 8.21], [0.27, 3.09, 7.44], [4.03, 6.39, 2.97], [1.34, 1.22, 8.57], [0.08, 0.92, 6.36], [7.44, 0.13, 4.65], [2.38, 2.54, 6.11], [7.37, 0.92, 2.05], [2.48, 4.47, 3.99], [5.34, 8.4, 4.69], [8.79, 7.03, 3.08], [3.5, 9.55, 0.29]]}}, "density": {"method": "The volume that VASP's r²SCAN gave after the learned potential's quench.", "known_error": "Against 31 measured amorphous metals it was 3% high on average, and its root-mean-square error in a change was 9%.", "g_per_cm3": 7.33}}